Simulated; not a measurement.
{"material": "amorphous Si₇₆Al₁₈B₆ oxide", "family": "silicate glasses and oxynitrides", "design": {"base": "Si", "second": "Al", "second_percent": 18, "third": "B", "third_percent": 6, "fourth": null, "fourth_percent": 0, "nitrogen": 0}, "nominal_atomic_percent": {"Al": 6.25, "B": 2.08, "O": 65.28, "Si": 26.39}, "method": "One cell of this glass, which learned potentials quenched from the melt and DFT then relaxed. One cell's values scatter about the glass's. Springs kept the hot anions from pairing. So fast a quench leaves more disorder than a real glass has, and the composition may really crystallise or unmix. VASP then calculated the cells in r²SCAN+rVV10 at one k-point, without spin. A cell counts as relaxed if no force is over 0.15 eV/Å. A learned potential proposes how the ions follow a strain or a field, and directions in which it slides are pinned. That can leave one cell's modulus a fifth too high. The moduli are Voigt's averages, an upper bound. Neighbours are counted within 1.32 times the cation's usual distance to its three nearest anions, and their means are over the cations. The mean bond length averages each kind of bond's median. The formation energy is from the elements' crystals and molecules, whose runs had their own cutoff and k-meshes, with no correction. The electrons' responses are plain r²SCAN's. The spectrum is of independent electrons on a finer mesh, with the empty bands raised by HSE06's shift. Tauc's line is fitted where α is 30,000 to 200,000 per cm, and no gap is given where it ends well below the cells' lowest transitions. The index is at 633 nm, from ε∞ in a finite field, with that spectrum's dispersion.", "check_against_measurements": {"summary": "Against measurements on dense films and bulk glasses of oxides and oxynitrides, this method's mean error, and its root-mean-square error in a change, were: density 1% low and 5% (45 cases); Young's modulus 18% low and 21% (29 cases); index 1% high and 3% (34 cases); dielectric constant κ 3% low and 37% (76 cases); Tauc gap 13% low and 23% (31 cases, and 1 with no value). Over amorphous materials of all sorts, they were 1% high and 2% for 50 bond lengths, and 1% high and 13% for 53 coordination numbers. No formation energy or thermal conductivity was compared.", "properties": {"density": {"bar": "met", "least_change_taken_as_resolved": "12%"}, "Young's modulus": {"bar": "missed, with an error in a change of 21% (23% among films), against a bar of 11% and 64% for predicting no change", "least_change_taken_as_resolved": "26%"}, "refractive index": {"bar": "missed, with an error in a change of 4.1% among films, against a bar of 3.5% and 19% for predicting no change", "least_change_taken_as_resolved": "7%"}, "dielectric constant κ": {"bar": "missed, with an error in a change of 37% (45% among films), against a bar of 15% and 90% for predicting no change", "least_change_taken_as_resolved": "57%"}, "Tauc gap": {"bar": "missed, with an error in a change of 23%, against a bar of 9% and 39% for predicting no change", "least_change_taken_as_resolved": "26%"}, "mean bond length": {"bar": "missed, with an error in a change of 2.7% among films, against a bar of 2% and 22% for predicting no change", "least_change_taken_as_resolved": "4%"}, "mean coordination number": {"bar": "missed, with an error in a change of 13% (15% among films), against a bar of 10% and 69% for predicting no change", "least_change_taken_as_resolved": "17%"}}}, "atoms_in_the_cell": {"Al": 6, "B": 2, "O": 64, "Si": 26}, "density_g_per_cm3": 2.316, "youngs_modulus_gpa": 76.318, "mean_coordination": 4.0, "mean_bond_length_angstrom": 1.64, "formation_energy_ev_per_atom": -2.971, "bulk_modulus_gpa": 46.98, "shear_modulus_gpa": 31.042, "failures": [], "structure_from_the_learned_potential": {"cubic_cell_side_angstrom": 11.176, "positions_angstrom": {"Al": [[5.036, 5.351, 1.686], [9.743, 3.058, 0.045], [5.461, 1.692, 4.5], [9.026, 8.305, 4.583], [8.026, 0.74, 0.16], [5.767, 1.349, 7.209]], "B": [[6.808, 0.747, 2.678], [10.375, 1.612, 4.18]], "O": [[10.953, 2.445, 3.283], [9.435, 8.905, 6.151], [4.567, 7.713, 7.044], [4.716, 6.895, 0.913], [8.353, 6.855, 9.951], [1.607, 6.904, 4.787], [8.189, 6.724, 4.51], [7.906, 9.444, 3.887], [2.135, 0.942, 7.254], [10.362, 8.058, 3.497], [2.226, 8.967, 0.238], [6.472, 0.425, 10.544], [9.822, 5.688, 8.096], [2.186, 2.875, 2.238], [5.815, 7.132, 9.308], [5.592, 8.926, 2.658], [9.031, 10.513, 10.849], [9.22, 2.073, 4.766], [9.811, 8.863, 8.793], [0.206, 7.27, 1.17], [5.643, 11.08, 8.097], [8.706, 11.137, 8.309], [4.484, 1.133, 5.975], [6.063, 4.048, 1.183], [8.31, 2.592, 1.061], [9.125, 2.233, 7.357], [0.021, 5.545, 3.297], [6.885, 8.197, 0.458], [2.575, 8.08, 9.031], [4.456, 9.772, 10.055], [5.97, 0.099, 3.623], [5.743, 9.404, 5.379], [0.373, 10.155, 7.295], [2.208, 6.378, 10.975], [7.539, 0.185, 1.781], [11.142, 1.11, 8.726], [7.823, 4.344, 3.146], [7.636, 4.575, 8.887], [6.635, 2.105, 2.975], [5.825, 5.47, 7.22], [2.0, 10.643, 9.397], [2.36, 0.528, 4.635], [1.146, 0.478, 2.277], [6.882, 1.585, 5.772], [10.898, 0.364, 4.46], [3.736, 4.938, 2.656], [3.694, 8.243, 4.536], [2.032, 4.235, 4.486], [2.456, 7.525, 2.357], [3.371, 9.979, 6.453], [7.686, 3.961, 6.227], [9.04, 1.867, 10.055], [9.689, 4.625, 10.546], [1.436, 9.456, 3.851], [4.238, 2.75, 3.961], [1.204, 5.703, 8.599], [0.261, 7.578, 7.176], [3.731, 5.789, 8.77], [0.217, 5.176, 6.072], [7.176, 9.292, 9.385], [0.03, 2.436, 0.698], [5.923, 2.887, 7.929], [9.052, 6.323, 2.007], [6.455, 6.427, 2.507]], "Si": [[2.837, 9.382, 9.97], [7.043, 7.737, 10.101], [5.812, 10.542, 9.576], [8.797, 9.94, 9.398], [5.87, 7.741, 1.623], [6.359, 9.641, 3.907], [7.23, 3.351, 2.016], [3.048, 0.343, 6.071], [7.944, 5.968, 3.144], [3.069, 3.671, 3.355], [1.114, 0.094, 8.195], [0.803, 2.078, 2.047], [8.919, 5.415, 9.4], [10.523, 8.889, 7.292], [2.244, 8.048, 3.863], [1.142, 11.029, 3.776], [6.768, 4.21, 7.577], [10.531, 6.833, 2.491], [0.953, 5.43, 4.633], [4.332, 8.8, 5.895], [8.29, 2.477, 5.99], [1.786, 7.527, 0.889], [9.543, 1.321, 8.603], [4.971, 6.531, 8.059], [0.087, 6.006, 7.461], [2.392, 6.48, 9.365]]}}, "structure_relaxed_by_dft": {"cubic_cell_side_angstrom": 11.159, "positions_angstrom": {"Al": [[5.025, 5.351, 1.684], [9.733, 3.052, 0.044], [5.465, 1.703, 4.493], [9.007, 8.306, 4.584], [8.027, 0.735, 0.161], [5.767, 1.335, 7.191]], "B": [[6.813, 0.752, 2.675], [10.368, 1.605, 4.174]], "O": [[10.942, 2.432, 3.264], [9.406, 8.923, 6.144], [4.561, 7.714, 7.057], [4.7, 6.887, 0.903], [8.345, 6.849, 9.952], [1.598, 6.869, 4.778], [8.173, 6.725, 4.525], [7.886, 9.422, 3.858], [2.136, 0.958, 7.231], [10.347, 8.044, 3.509], [2.224, 8.955, 0.243], [6.47, 0.415, 10.539], [9.798, 5.685, 8.082], [2.197, 2.846, 2.225], [5.804, 7.124, 9.305], [5.556, 8.93, 2.653], [9.032, 10.494, 10.839], [9.222, 2.077, 4.766], [9.817, 8.85, 8.781], [0.193, 7.275, 1.168], [5.646, 11.053, 8.083], [8.692, 11.118, 8.3], [4.49, 1.127, 5.958], [6.061, 4.054, 1.187], [8.312, 2.601, 1.071], [9.115, 2.242, 7.355], [0.003, 5.528, 3.274], [6.868, 8.199, 0.468], [2.555, 8.065, 9.014], [4.452, 9.743, 10.039], [5.968, 0.107, 3.621], [5.735, 9.391, 5.375], [0.388, 10.142, 7.272], [2.186, 6.361, 10.957], [7.556, 0.195, 1.784], [11.129, 1.108, 8.715], [7.809, 4.348, 3.163], [7.62, 4.57, 8.883], [6.636, 2.112, 2.976], [5.814, 5.462, 7.207], [2.006, 10.632, 9.377], [2.363, 0.531, 4.61], [1.137, 0.453, 2.26], [6.881, 1.59, 5.758], [10.887, 0.355, 4.456], [3.72, 4.936, 2.646], [3.692, 8.2, 4.545], [2.008, 4.205, 4.469], [2.449, 7.496, 2.356], [3.362, 9.97, 6.439], [7.683, 3.969, 6.217], [9.022, 1.862, 10.047], [9.68, 4.621, 10.537], [1.44, 9.427, 3.855], [4.242, 2.759, 3.961], [1.198, 5.69, 8.564], [0.248, 7.562, 7.134], [3.724, 5.774, 8.765], [0.184, 5.151, 6.047], [7.174, 9.277, 9.376], [0.036, 2.418, 0.682], [5.925, 2.871, 7.911], [9.014, 6.337, 2.006], [6.429, 6.429, 2.52]], "Si": [[2.833, 9.365, 9.954], [7.032, 7.728, 10.097], [5.809, 10.518, 9.565], [8.796, 9.919, 9.389], [5.846, 7.74, 1.625], [6.339, 9.632, 3.9], [7.229, 3.359, 2.022], [3.048, 0.352, 6.05], [7.92, 5.973, 3.156], [3.064, 3.66, 3.343], [1.123, 0.102, 8.174], [0.808, 2.056, 2.03], [8.905, 5.412, 9.392], [10.511, 8.885, 7.273], [2.244, 8.017, 3.864], [1.142, 10.998, 3.765], [6.759, 4.204, 7.568], [10.502, 6.832, 2.485], [0.932, 5.403, 4.614], [4.324, 8.784, 5.896], [8.287, 2.483, 5.982], [1.777, 7.515, 0.888], [9.531, 1.319, 8.593], [4.964, 6.52, 8.058], [0.075, 5.993, 7.432], [2.379, 6.463, 9.346]]}}, "run_times": ["melt and quench on the learned potential PET-MAD-S 1.6 (with VASP's single points, to correct its pressure), 6 runs (98 atoms): 5,782 to 10,443 s each on 4 vCPUs (AMD EPYC).", "r²SCAN+rVV10 relaxation in VASP, 6 runs (98 atoms): 225 to 1,496 s each on 16 vCPUs (AMD EPYC, Intel Xeon).", "r²SCAN response to a field in VASP, 4 runs (98 atoms): 878 to 1,604 s each on 16 vCPUs (AMD EPYC, Intel Xeon).", "r²SCAN+rVV10 force constants in VASP, 4 runs (98 atoms): 401 to 1,010 s each on 16 vCPUs (AMD EPYC, Intel Xeon).", "r²SCAN+rVV10 elastic constants in VASP, 6 runs (98 atoms): 596 to 1,481 s each on 16 vCPUs (AMD EPYC).", "HSE06 levels in VASP, 4 runs (98 atoms): 117 to 183 s each on 16 vCPUs (AMD EPYC).", "r²SCAN optical spectrum in VASP, 4 runs (98 atoms): 370 to 722 s each on 16 vCPUs (AMD EPYC, Intel Xeon).", "r²SCAN response to a field in VASP (again, by damped steps, as the Born charges had missed their sum rule) (98 atoms): 1,934 s on 16 vCPUs (AMD EPYC)."]}